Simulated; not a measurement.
{"formula": "Er2Ni2Ga", "space_group": "Immm", "property": "orbital make-up of the electronic states", "method": {"name": "r²SCAN, with Löwdin's projections of the states", "program": "our DFT code", "known_error": "In our tests on 61 crystals, our DFT code and VASP agreed within 0.05 eV on a centre and 1 point on a share nine times in ten, but another choice of orbitals often changes a share by 10 to 60% of itself, and typically moves a centre by 0.1 eV, or by 0.3 for an early metal's d and 0.7 for a metal's p."}, "notes": ["Our DFT code projects the states on free atoms' orbitals, made orthogonal by Löwdin's method, and our own script averages over energy, so counts and shares are approximate.", "A shell's centre is the mean energy of the middle 80% of its filled states, over all its element's atoms, and its marks are the means around their 10% and 90% points. Its count includes its share of the bonds, so a formally empty shell has one too.", "Energies are from the Fermi level, and states are counted down to −12 eV, or −17 for Er 5d, Ga 4s and Ga 4p. A shell may have gaps between its marks, so its centre is a mean and needn't be a level. Weight in a distant band can pull a mark far out, and the centre too.", "Densities of states are of both spins, and are converged to about 5%, except beside narrow peaks and in dips. Those at the Fermi level are averaged over about 0.1 eV, so beside a steep edge they take in its tail.", "The rest of the states lies in shells that aren't named, such as most elements' outer s, or in no orbital, as between the atoms. Most metals' empty p shells aren't projected on, so their neighbours' counts and shares take in part of that weight.", "The d shell of Er is wide enough to take in part of the neighbours' states, so its weight in the filled states and at the Fermi level can be too high.", "The remaining notes are on the crystal's structure and ground state.", "Er is calculated as trivalent, with its 4f electrons held in the core, so their moment and levels are left out. Its PAW file is pslibrary's, regenerated with an added f projector that was set by agreement with VASP."], "caution": "The crystal's structure or ground state is in some doubt; see the notes after the results.", "values": {"filled_shells": {"Er 5d": {"electrons_per_atom": 2.2, "centre_eV": -2.39, "lower_mark_eV": -5.5, "upper_mark_eV": -0.4}, "Ni 3d": {"electrons_per_atom": 8.9, "centre_eV": -2.05, "lower_mark_eV": -3.0, "upper_mark_eV": -1.1}, "Ga 4s": {"electrons_per_atom": 1.2, "centre_eV": -7.03, "lower_mark_eV": -8.2, "upper_mark_eV": -3.1}, "Ga 4p": {"electrons_per_atom": 2.6, "centre_eV": -2.71, "lower_mark_eV": -4.9, "upper_mark_eV": -0.4}}, "states_at_the_fermi_level_per_eV_per_atom": 0.53, "mean_states_per_eV_per_atom_in_ranges_from_the_fermi_level": {"−1.5 to 0 eV": 0.83, "−0.3 to 0 eV": 0.66, "0 to 0.3 eV": 0.55, "0 to 1.5 eV": 0.7}, "shares_at_the_fermi_level_percent": {"Er 5d": 34, "Ni 3d": 33, "Ga 4p": 23, "Ga 4s": 1, "the rest": 9}, "states_at_the_fermi_level_per_eV_per_atom_of_its_element": {"Er 5d": 0.46, "Ni 3d": 0.45, "Ga 4s": 0.021, "Ga 4p": 0.61}}, "structure": {"cell": {"a": 4.144, "b": 5.274, "c": 8.083}, "sites": [["Er", "4i", 0, 0, 0.2984], ["Ni", "4g", 0, 0.2673, 0], ["Ga", "2b", 0, 0.5, 0.5]], "relaxed_in": "r²SCAN", "starting_structure": "a calculated one from the Open Quantum Materials Database"}, "ground_state": {"method": "r²SCAN", "program": "our DFT code", "energy_above_hull_meV_per_atom": 0, "magnetic_order_without_4f_moments": "none"}, "notes_on_the_results": {"notes": ["Within 1.5 eV of the Fermi level the density of states, per eV and atom and averaged over about 0.1 eV, is highest (1.47) at −1.35 eV. Within 1.5 eV of the Fermi level it is lowest (0.52) at +0.05 eV.", "The remaining notes are on the crystal's structure and ground state.", "Learned potentials relaxed some other structures of this formula and put them higher, and DFT didn't calculate them, so one may still be lower."]}, "run_times": {"this_property": ["Our DFT code, r²SCAN single point with density of states (5 atoms, 11×11×11 k-mesh, 20×20×20 k-mesh for the density of states): 22 s on 16 vCPUs (AMD EPYC)."]}}